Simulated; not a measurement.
{"step": "HCOOH* → CHOH* + O*", "covered_by": "O*, 12 in the cell, or 8.9 a nm²", "face": "Ru(10-15)", "about": "Part of a network of reactions for the thermal atomic layer deposition of Ru on itself. The slab was cut from the crystal at rev-vdW-DF2's lattice (a = 2.711, c = 4.276 Å), and is 7.2 Å thick, with its lowest 50% of atoms held. It has narrow (0001) terraces, between steps of both close-packed sorts. In rev-vdW-DF2's tests of this slab with Cl, CO and an adatom, a finer k-mesh than the energies' moved an energy of adsorption by up to 0.01 eV (0.6%), a wider cell (where the site was the same) by 0.01 eV (0.6%), and more held layers by 0.13 eV (7.0%), where the percentages are of those energies' mean size.", "method": "Plane-wave PAW DFT in our DFT code. rev-vdW-DF2 made the structures and vibrations, from starts that learned potentials proposed, and r²SCAN+rVV10, optB88-vdW and RPBE are single points on those structures. optB88-vdW is close kin to rev-vdW-DF2, so their agreement shows little. RPBE has no dispersion, so it binds large fragments too weakly, to the slab and to each other. A star marks what is adsorbed. Energies are electronic, with no zero-point energy unless they say so. PET-MAD ran with D3 dispersion. The slab is Ru80, with its lowest 40 atoms held, in a cell of 1.35 nm² by 22.5 Å, with a dipole correction. Its k-mesh is 2×2 shifted for structures and 3×3 for energies, which are extrapolated from a Gaussian smearing of 0.2 eV. Each energy had a search for lower electronic states. rev-vdW-DF2's also tested for a magnet, and the other methods have spin only where it found one. In a bond or a structure the slab's atoms are marked (s) and the layer's (l), and z is from the slab's highest atom under the layer alone. Atoms count as bonded within 1.22 times the sum of their covalent radii plus 0.1 Å, and hollows of different stacking aren't told apart. Wavenumbers are with the slab held still, so by the reduced mass the stretch of a bond to one of its atoms is too low, by up to about half where that atom is much the lighter. The layer is held still too, so the stretch of a heavy atom's bond to one of its light atoms can be several times too low. The layer's copies are spectators, and whatever the equation names is added to them. Every structure has that same count, which stay whole on the slab but are arranged anew, and its energy is taken against the layer alone, as its own search arranged it, which needn't be the lowest way. What is added can squeeze the spectators into the rest of a small cell, which can cost more than on a wide face at this coverage. Only a metal atom that is added, bare or in a complex, may bond to spectators, and not if one of its ligands is their like. Any other bond to one counts as another species, and so as another step. Whether such a layer would form, or last at a process's temperature, isn't tested here. Each reactant and product is at its lowest found, in a cell of its own with the whole layer.", "the_layer_alone_in_rev-vdW-DF2": {"copies_by_their_bonds": {"O to 3 Ru": 8, "O to 2 Ru": 4}}, "search": "The learned potential PET-MAD began 18 scans and 40 guesses with the bonds half made, tried tops in 64 further arrangements of the spectators, and refined the lowest. A further search put DFT's top on the clean face among the spectators. DFT tried only the lowest few paths, and a lower one may exist. Moves between sites, of the spectators too, are taken to be faster than the step.", "known_errors": ["Against 15 barriers of small molecules on Ru, Rh, Ir and NiAl, derived from measurements (three are those of functionals that match molecular beams, one of them RPBE), the mean absolute error was 0.41 eV (46% of the mean size) in rev-vdW-DF2, 0.50 (55%) in r²SCAN+rVV10, 0.35 (39%) in optB88-vdW and 0.16 (18%) in RPBE. On average rev-vdW-DF2 put the 7 from the gas 0.56 eV (77%) too low, the 5 splittings on the surface 0.29 eV (31%) too low and the 3 recombinations 0.28 eV (22%) too high. In rev-vdW-DF2, 29 differences between them of over 0.2 eV (0.87 on average) were 58% off, and 86% had the right sign. So rev-vdW-DF2 missed our pass mark (0.2 eV and 25%, with differences under 50% off and 85% right in sign). RPBE met it. Trends between faces are barely tested. No measured case had a halogen, a precursor or a large ligand, or was on Mo or a silicide.", "That check is of clean faces. Among spectators only two values were checked, water's binding among O on Ru and CO's barrier to burning among O on Rh (with 0.44 of a layer, against the measured 0.5), and the mean absolute error was 0.18 eV (20% of the mean size) in rev-vdW-DF2, 0.33 (37%) in r²SCAN+rVV10, 0.18 (21%) in optB88-vdW and 0.27 (30%) in RPBE. These are too few for a pass.", "A lower arrangement may exist. A fragment that is no step's reactant has seldom had such a start.", "Of 161 random states and tops on covered faces, a search twice as long from another seed found one lower by over 0.1 eV for 29 (18%), by 1.12 eV at most, and only a higher one for 25. It found one for 1 of the 2 that had none.", "In 14 random cases with no spin in the narrower cells, VASP's r²SCAN+rVV10 gave the saddles' heights over their two ends within 0.008 eV of this program's on average (1.0% of their mean size), and 0.04 eV at worst."], "outcome": "The top is a saddle that was converged on DFT's forces, with a negative curvature along its mode. DFT relaxations from its two sides gave the structures before and after it. Those could stop at 0.05 eV/Å, so either may be a shelf and no true minimum.", "top_above_the_reactants_eV": {"covered": {"rev-vdW-DF2": 1.57, "r²SCAN+rVV10": 1.83, "optB88-vdW": 1.51, "RPBE": 1.63, "range": "0.32 eV, 20% of their mean size (0.32 eV without RPBE)"}, "clean": {"rev-vdW-DF2": 0.75, "r²SCAN+rVV10": 0.86, "optB88-vdW": 0.74, "RPBE": 0.87}}, "top_above_the_free_molecule_eV": {"covered": {"rev-vdW-DF2": 0.6, "r²SCAN+rVV10": 0.64, "optB88-vdW": 0.47, "RPBE": 1.38, "range": "0.91 eV, 118% of their mean size (0.17 eV without RPBE)", "signs": "agree"}, "clean": {"rev-vdW-DF2": -0.56, "r²SCAN+rVV10": -0.74, "optB88-vdW": -0.55, "RPBE": 0.35}}, "top_above_the_products_eV": {"covered": {"rev-vdW-DF2": 0.74, "r²SCAN+rVV10": 1.01, "optB88-vdW": 0.67, "RPBE": 0.42, "range": "0.59 eV, 83% of their mean size (0.34 eV without RPBE)"}, "clean": {"rev-vdW-DF2": 1.34, "r²SCAN+rVV10": 1.44, "optB88-vdW": 1.33, "RPBE": 1.44}}, "reaction_energy_eV": {"covered": {"rev-vdW-DF2": 0.83, "r²SCAN+rVV10": 0.82, "optB88-vdW": 0.84, "RPBE": 1.21, "range": "0.39 eV, 42% of their mean size (0.02 eV without RPBE)", "signs": "agree"}, "clean": {"rev-vdW-DF2": -0.59, "r²SCAN+rVV10": -0.57, "optB88-vdW": -0.59, "RPBE": -0.57}}, "rise_of_the_top_from_the_clean_face_eV": {"rev-vdW-DF2": 1.15, "r²SCAN+rVV10": 1.38, "optB88-vdW": 1.02, "RPBE": 1.04, "range": "0.36 eV, 31% of their mean size (0.36 eV without RPBE)", "signs": "agree"}, "rates": {"about": "By transition-state theory, at kT/h over the highest in free energy of the top and the two sides, with no tunnelling, diffusion or count of equivalent paths. Where two fragments meet, a constant is per site, and is to be multiplied by both coverages. The adsorbate's atoms vibrate harmonically on a rigid slab, with imaginary modes and those under 50 cm⁻¹ raised to that, which understates the entropy of what is loosely bound. They leave out the layer's own vibrations and the entropy of its arrangements.", "°C": [200, 300, 400], "forward": {"rev-vdW-DF2_zero_point_change_to_the_top_eV": -0.06, "rev-vdW-DF2_prefactor_over_the_top_at_300_°C_per_s": "1.2e+12", "log10_rate_constant_per_s": {"rev-vdW-DF2": [-4.0, -1.2, 0.8], "r²SCAN+rVV10": [-6.8, -3.5, -1.1], "optB88-vdW": [-3.4, -0.7, 1.2], "RPBE": [-4.8, -1.8, 0.3], "range": [3.4, 2.8, 2.3], "range_without_RPBE": [3.4, 2.8, 2.3]}}, "backward": {"rev-vdW-DF2_zero_point_change_to_the_top_eV": 0.0, "rev-vdW-DF2_prefactor_over_the_top_at_300_°C_per_s": "6.4e+12", "log10_rate_constant_per_s": {"rev-vdW-DF2": [4.9, 6.3, 7.3], "r²SCAN+rVV10": [2.0, 4.0, 5.3], "optB88-vdW": [5.6, 6.9, 7.8], "RPBE": [8.3, 9.1, 9.7], "range": [6.3, 5.1, 4.4], "range_without_RPBE": [3.6, 2.9, 2.5]}}, "from_the_gas": {"about": "Of an ideal gas that is trapped at every collision, and then either leaves or takes this step, on 15 sites a nm². It assumes a free way to where the path begins, which may be a ready hole in the layer, so the real chance may be orders of magnitude lower.", "collisions_per_site_and_s_at_10_Pa": [12000.0, 11000.0, 10000.0], "log10_chance_per_collision_if_the_way_in_is_free": {"rev-vdW-DF2": [-11.3, -10.1, -9.2], "r²SCAN+rVV10": [-11.8, -10.5, -9.5], "optB88-vdW": [-9.9, -9.0, -8.2], "RPBE": [-19.6, -17.0, -15.1], "range": [9.7, 8.0, 6.9], "range_without_RPBE": [1.9, 1.5, 1.3]}}}, "in_rev-vdW-DF2": {"apart": {"HCOOH*": "O to 1 Ru", "CHOH*": "C to 1 Ru", "O*": "O to 2 Ru"}, "along_the_path": {"before": {"eV_against_the_top_on_the_structures_mesh": -0.56, "parting_O1–C2_Å": 1.36, "bonded": "O to 2 Ru; C to 1 Ru"}, "top": {"eV_against_the_top_on_the_structures_mesh": 0.0, "parting_O1–C2_Å": 1.98, "bonded": "O to 2 Ru; C to 1 Ru"}, "after": {"eV_against_the_top_on_the_structures_mesh": -0.41, "parting_O1–C2_Å": 3.04, "bonded": "O to 2 Ru; C to 1 Ru"}}, "at_the_top": {"bonds_to_the_slab_Å": {"O1–Ru(s)": [1.99, 1.99], "C2–Ru(s)": [2.08]}, "own_bonds_Å": {"C2–H3": 1.1, "C2–O4": 1.31, "O4–H5": 0.99}, "bader_charge_e": -0.49, "bader_charges_e": {"O1": -0.74, "C2": 0.63, "H3": 0.11, "O4": -1.07, "H5": 0.58}, "work_function_eV": {"the_layer_alone": 6.38, "with_it": 6.47}, "wavenumbers_cm-1": "322i 111 126 249 304 437 475 518 585 965 1155 1286 1350 3000 3431", "to_the_nearest_spectators_Å": ["H5–O(l) 2.56", "O1–O(l) 2.71", "O1–O(l) 2.74"], "structure_Å": "O1 0.00 0.00 1.43; C2 1.95 0.23 1.23; H3 2.13 -0.72 1.76; O4 2.29 1.23 2.00; H5 2.28 2.10 1.53; Ru(s) -0.20 -1.39 0.01; Ru(s) -0.49 1.31 0.02; Ru(s) 1.67 0.23 -0.83; O(l) 2.39 4.32 0.25; O(l) -0.03 -2.71 1.37; O(l) -0.72 2.64 1.35"}}, "doubts": ["Some of these results are doubtful; see the notes after them."], "notes_on_the_results": {"doubts": ["In rev-vdW-DF2 1 of 5 starts of HCOOH* on the clean face didn't stay as they were. The lowest of those became COOH* + H*, 0.36 eV below the given state, which may be short-lived."]}, "run_times": ["a search for a fragment's layers with the learned potential PET-MAD (112 atoms): 3,385 s on 16 vCPUs (AMD EPYC).", "anneals by molecular dynamics, and relaxations with a learned potential, and not DFT (92 atoms): 122 s on one shared H100.", "relaxations with a learned potential, and not DFT (92 atoms): 2 s on one shared H100.", "rev-vdW-DF2 relaxation of a slab in our DFT code, 5 runs (92 atoms): 61 to 200 s each on 16 vCPUs (AMD EPYC, Intel Xeon).", "rev-vdW-DF2 single point on a slab in our DFT code, with a search for lower electronic states, 3 runs (92 to 97 atoms): 49 to 716 s each on 16 vCPUs (AMD EPYC, Intel Xeon).", "a search for a fragment's poses with the learned potential PET-MAD (85 atoms): 499 s on 16 vCPUs (AMD EPYC).", "a search for a step's saddles with the learned potential PET-MAD, 3 runs (85 to 97 atoms): 408 to 1,665 s each on 16 vCPUs (AMD EPYC, Intel Xeon).", "a search for a fragment's poses among spectators with the learned potential PET-MAD (97 atoms): 506 s on 16 vCPUs (AMD EPYC).", "rev-vdW-DF2 search for a saddle and its ends in our DFT code, with the learned potential PET-MAD choosing the steps, 3 runs (97 atoms): 982 to 1,332 s each on 16 vCPUs (AMD EPYC, Intel Xeon).", "r²SCAN+rVV10 single point on a slab in our DFT code, with a search for lower electronic states, 2 runs (92 to 97 atoms): 198 to 301 s each on 16 vCPUs (AMD EPYC).", "optB88-vdW single point on a slab in our DFT code, with a search for lower electronic states, 2 runs (92 to 97 atoms): 114 to 224 s each on 16 vCPUs (AMD EPYC, Intel Xeon).", "RPBE single point on a slab in our DFT code, with a search for lower electronic states, 2 runs (92 to 97 atoms): 64 to 83 s each on 16 vCPUs (AMD EPYC).", "rev-vdW-DF2 force constants of an adsorbate by finite differences in our DFT code (97 atoms): 525 s on 16 vCPUs (AMD EPYC)."]}